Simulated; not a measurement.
{"formula": "Nb2SnC", "space_group": "P6_3/mmc", "property": "relaxed structure and ground state", "method": {"name": "r²SCAN+rVV10", "program": "dft", "spin_orbit_shift_from": {"band gap": "r²SCAN+rVV10+SOC", "formation energy": "r²SCAN+rVV10+SOC"}, "in_general": "The crystal is relaxed with density functional theory in a plane-wave PAW code, using r²SCAN+rVV10, with spin. That is r²SCAN, a meta-GGA functional, with the nonlocal rVV10 term for dispersion forces. DFT starts from a learned potential's guess (PET-MAD or PET-OMat) where that lies near the starting structure, and from the starting structure too where the guess goes far. A few collinear magnetic orders are tried wherever a moment survives, and the relaxation keeps the starting symmetry unless such an order lowers it. All this is at 0 K, for perfectly ordered crystals, without zero-point energy, spin–orbit coupling or a Hubbard U."}, "values": {"volume_Å3_per_atom": 15.78, "density_g_per_cm3": 8.33, "formation_energy_eV_per_atom": -0.52, "cohesive_energy_eV_per_atom": 6.7, "band_gap_eV": 0.0, "formation_energy_with_spin_orbit_eV_per_atom": -0.521, "band_gap_with_spin_orbit_eV": 0.0, "magnetic_order": "none"}, "structure": {"cell": {"a": 3.255, "c": 13.758}, "sites": [["Nb", "4f", "1/3", "2/3", 0.5828], ["Sn", "2c", "1/3", "2/3", 0.25], ["C", "2a", 0, 0, 0]], "relaxed_in": "r²SCAN+rVV10", "starting_structure": "a calculated one from the Materials Project", "before_relaxation": {"space_group": "P6_3/mmc", "cell": {"a": 3.283, "c": 13.769}, "sites": [["Nb", "4f", "1/3", "2/3", 0.5833], ["Sn", "2c", "1/3", "2/3", 0.25], ["C", "2a", 0, 0, 0]]}}, "notes_on_the_results": {"notes": ["Relaxed Nb₂SnC: space group P6_3/mmc, 8 atoms in the primitive cell, 15.78 Å³ per atom, 8.33 g/cm³", "Neighbours: Nb has 3 C at 2.20 Å, 9 Nb (3 at 2.95 and 6 at 3.25 Å) and 3 Sn at 2.97 Å. Sn has 6 Nb at 2.97 Å and 6 Sn at 3.25 Å [anticuboctahedron]. C has 6 Nb at 2.20 Å [CNb₆ octahedron, angles 84 to 96°].", "Formation energy: −0.520 eV per atom, from bcc Nb (space group Im-3m), grey Sn (space group Fd-3m) and graphite (space group P6_3/mmc).", "Magnetism: no moments. No lower state came from starting with parallel spins.", "Band gap (r²SCAN+rVV10): none, so it is a metal. The density of states at the Fermi level, averaged over about 0.1 eV, is 0.40 per eV per atom.", "In r²SCAN+rVV10 it is a metal with spin–orbit coupling and without it. The coupling hardly changes the density of states at the Fermi level, though the value then rounds to 0.41.", "In r²SCAN+rVV10 the coupling lowers the formation energy by 0.001 eV per atom, to −0.521."]}, "run_times": {"this_calculation": ["r²SCAN+rVV10 single point, 5 runs (8 atoms): from 4 s (363 k-points, light settings) to 8 s (900 k-points) on 4 vCPUs, summing to 30 s.", "r²SCAN+rVV10 relaxation, 2 runs (8 atoms): 8 s (900 k-points, 4 steps) and 12 s (432 k-points, 6 steps) on 16 vCPUs (AMD EPYC).", "r²SCAN+rVV10 single point with band energies (8 atoms, 432 k-points, bands at 150 k-points): 7 s on 16 vCPUs (AMD EPYC).", "r²SCAN+rVV10 single point with density of states (8 atoms, 243 k-points, 1,944-point k-mesh for the density of states): 7 s on 4 vCPUs (AMD EPYC).", "r²SCAN+rVV10+SOC single point with density of states (8 atoms, 243 k-points, 1,944-point k-mesh for the density of states): 14 s on 16 vCPUs (AMD EPYC).", "Together these used 13 vCPU-minutes."]}}